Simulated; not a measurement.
{"material": "amorphous SiO₂/largely crystalline HfO₂ with an oxide layer of Th, at 10.9×10¹⁴ cations/cm²", "family": "thinner and thicker dipole layers between amorphous silica and largely crystalline hafnia", "design": {"dopant": "Th", "codopant": null, "share": 50, "cations": 12}, "added_cations_1e14_per_cm2": {"Th": 10.88}, "method": "Learned potentials made this structure. NEP89 quenched the two films, and PET-MAD relaxed them, and then, with every mass set to 25 u, melted the middle of the stack at 5000 K, held it at 3200 K for 4.5 ps, cooled it to 1400 K in 9 ps and then to 100 K, and relaxed it. r²SCAN at 500 eV (PAW, Γ point, dipole correction) then relaxed it for up to 12 steps, towards 0.12 eV/Å. Atoms tagged 0 stayed where the potentials put them, and those tagged 2 moved as one body. The undoped stacks' and crystalline oxides' values were calculated beforehand in the DFT code, with the same PAW files. A threshold shift is the vacuum step of a blank, which is the same stack with a layer of HfO₂, less this stack's. The blank's layer has as many cations as this one. What HSE06 adds to the blank is taken from a blank with eight. No cell was tested for whether bonds still join the silica to the hafnia.", "check_against_measurements": "At this dose the method failed its check. With La, Al and Y, mean shifts from the blank were 0.37 V off, where predicting no shift gives 0.29, though the three came out in the measured order. From the stack with no layer, which wasn't the check's zero, they were 0.20 V off. The measured values were interpolated or scaled from other doses, and the other elements and quantities are unchecked at this one. No measured shift was compared for Th.", "limits": "There is no silicon channel, gate metal or fixed charge, and the layer was put at the interface by hand. The potentials have no explicit long-range electrostatics. PET-MAD's energies favour large dipoles more than r²SCAN's do, so it probably exaggerates differences between layers. The slab's free faces can set its gap. The melt's height is fixed by an assumed volume for each oxide, which the added thickness mostly repeats.", "note": "This is one small glass. Its step scatters from glass to glass by 0.6 to 1.2 V, depending on the layer, so only the mean of many is a prediction. A state's shares are as the DFT code divides it among the atoms, and another division would give other shares.", "zero_of_the_shifts": "The blank only adds HfO₂ to HfO₂, which should shift nothing, yet its vacuum step lies 0.41 ± 0.05 V from that of the stack with no layer, for an unknown cause. So the zero of these shifts is unsure by about that much, and those from the blank were mostly more negative than the measured ones.", "threshold_shift_of_all_cells_V": {"mean": -0.515, "standard_error": 0.069, "cells": 127, "mean_from_the_stack_with_no_layer": -0.105}, "r2SCAN": {"vacuum_step_hafnia_less_silica_eV": -0.521, "slab_gap_eV": 3.149, "highest_filled_state_shares": {"O": 0.94, "Si": 0.01, "Hf": 0.02, "Th": 0.03}, "lowest_empty_state_shares": {"O": 0.5, "Si": 0.49, "Hf": 0.0, "Th": 0.0}, "threshold_shift_V": -1.283, "largest_force_left_eV_per_angstrom": 0.1, "dopants": {"Th": {"effective_coordination_number": 6.29, "oxygen_bond_angstrom": 2.382, "share_of_its_oxygens_on_Si": 0.33, "share_of_its_oxygens_on_Hf": 0.61}}, "Si_O_Si_bridges": 40, "oxygens_on_one_Si": 15, "O_O_bonds": 0}, "structure_from_the_learned_potentials": {"cell_angstrom": [10.5, 10.5, 31.0], "elements": "O O Si O O O O O O Si Si O Si Si Si O O O Si O O O Si O O O Si Si O O Si O O O Si O Si O O Si O O O O O Si O Si O Si Si O O Si Si Si O O O O O Si O O O O Si Si O O O O Hf Hf O Hf O O Hf O Hf O O Hf Hf O Hf O Hf O O O O O O Hf O O O O O Hf O Hf O O Hf Hf O O Hf O O O O O O O O O Hf O O O O Hf O O Hf Hf Hf O O Hf O Hf Hf O O O O O Hf O O O O O Th O O Th O Th Th Th O O Th Th Th Th O Th O O O Th O O O O Th O O O O O O O", "tags": "100001000111110101000100000111101001000111011101100111001001000100101010111212121111222121222211111122111121212122212122121122121111222222221122111111111111111111111111111111111111", "positions_angstrom": [[7.736, 6.958, 10.429], [2.27, 1.735, 8.224], [4.449, 5.534, 6.026], [8.019, 7.15, 5.034], [8.524, 3.012, 6.258], [0.66, 4.509, 10.258], [5.318, 6.712, 5.286], [0.569, 9.319, 8.474], [6.514, 10.289, 7.524], [2.943, 0.763, 9.305], [0.209, 5.83, 14.023], [5.874, 8.658, 9.622], [3.216, 5.543, 13.543], [3.034, 0.794, 12.527], [6.81, 8.898, 8.342], [9.717, 5.383, 12.815], [5.598, 1.404, 5.661], [8.343, 9.104, 8.979], [6.651, 0.181, 5.926], [6.735, 7.722, 7.232], [9.37, 0.597, 7.678], [1.689, 5.071, 14.019], [8.494, 4.187, 7.371], [1.124, 5.967, 8.149], [9.398, 8.479, 6.725], [2.342, 7.92, 7.003], [1.857, 1.486, 6.636], [9.855, 3.555, 10.06], [3.365, 0.856, 10.79], [2.065, 10.069, 12.984], [8.3, 4.551, 12.444], [7.057, 4.287, 8.071], [5.015, 4.395, 9.948], [2.818, 5.676, 5.932], [5.484, 4.293, 8.416], [3.613, 4.788, 12.165], [4.62, 2.615, 6.159], [8.17, 0.663, 5.489], [8.886, 5.684, 6.955], [5.276, 0.569, 14.718], [0.381, 2.635, 14.686], [6.122, 9.684, 14.958], [1.88, 10.378, 6.404], [4.245, 0.631, 16.024], [8.554, 4.192, 10.873], [1.225, 5.948, 9.773], [4.791, 5.529, 7.622], [4.125, 5.478, 10.803], [4.43, 0.547, 13.306], [1.972, 9.331, 7.638], [1.638, 6.504, 6.683], [7.132, 5.514, 12.912], [2.166, 2.094, 12.675], [6.362, 7.66, 10.855], [9.27, 1.555, 6.354], [6.573, 7.714, 5.612], [0.42, 7.129, 10.511], [0.367, 1.914, 6.077], [4.869, 4.063, 5.427], [8.616, 1.048, 14.657], [4.868, 2.918, 7.76], [9.285, 6.987, 6.072], [3.149, 9.836, 8.63], [8.279, 3.12, 13.261], [9.59, 3.572, 8.399], [6.321, 9.27, 5.139], [7.728, 2.408, 14.656], [9.541, 9.507, 7.981], [10.166, 2.155, 10.787], [3.066, 2.214, 5.839], [2.834, 6.016, 10.018], [0.346, 6.641, 5.681], [3.694, 1.989, 17.624], [0.744, 2.712, 19.087], [1.219, 1.094, 20.185], [3.112, 0.741, 24.429], [6.627, 0.854, 22.365], [8.362, 9.833, 23.95], [5.479, 4.071, 22.017], [6.611, 7.428, 25.963], [8.319, 1.514, 21.446], [10.017, 5.931, 18.897], [10.155, 1.33, 22.368], [0.92, 10.081, 17.827], [10.112, 5.989, 24.44], [3.108, 4.615, 25.914], [8.365, 3.324, 25.536], [3.034, 3.384, 16.255], [4.863, 8.576, 25.534], [4.929, 6.985, 18.559], [1.363, 7.105, 24.148], [4.861, 1.86, 24.143], [4.862, 7.107, 24.145], [3.11, 9.865, 25.897], [0.961, 3.727, 20.972], [8.266, 8.268, 22.121], [7.788, 7.272, 20.333], [2.999, 0.572, 22.306], [0.544, 10.008, 15.741], [7.222, 0.976, 19.812], [10.11, 7.427, 25.963], [3.112, 5.988, 24.44], [2.857, 6.046, 22.304], [5.618, 7.163, 20.548], [4.168, 0.444, 18.884], [1.65, 1.426, 17.645], [6.611, 5.991, 24.437], [1.094, 3.84, 15.987], [10.116, 2.174, 25.957], [3.883, 8.307, 21.078], [8.362, 8.579, 25.535], [8.777, 9.826, 21.016], [8.367, 4.583, 23.957], [1.366, 1.859, 24.138], [1.358, 9.83, 23.95], [2.046, 5.84, 16.882], [6.614, 9.871, 25.906], [0.968, 8.738, 19.495], [4.867, 9.832, 23.951], [10.117, 4.617, 25.914], [2.78, 4.715, 20.701], [3.112, 2.171, 25.963], [6.328, 8.506, 22.071], [9.932, 6.877, 22.095], [4.858, 4.581, 23.958], [4.861, 3.324, 25.538], [3.574, 3.17, 21.81], [6.612, 4.618, 25.908], [7.899, 9.637, 19.083], [1.087, 7.05, 18.186], [1.554, 1.939, 21.909], [4.311, 7.77, 15.779], [8.361, 7.108, 24.146], [10.114, 0.74, 24.43], [6.612, 2.177, 25.959], [1.362, 8.574, 25.535], [6.612, 0.742, 24.431], [3.114, 7.425, 25.966], [10.111, 9.869, 25.905], [8.363, 1.859, 24.143], [4.354, 5.229, 14.632], [2.003, 6.389, 19.906], [1.365, 3.323, 25.536], [1.362, 4.579, 23.955], [7.222, 3.299, 21.466], [8.132, 7.591, 14.854], [2.37, 8.743, 17.251], [5.978, 9.082, 19.612], [10.492, 1.378, 12.95], [6.176, 1.911, 14.612], [10.161, 7.893, 17.026], [5.991, 7.146, 14.16], [6.537, 5.83, 22.223], [4.93, 10.369, 21.248], [5.005, 9.139, 17.465], [9.265, 7.838, 11.853], [9.247, 2.738, 19.913], [5.334, 3.145, 17.812], [2.142, 8.626, 14.831], [8.815, 5.111, 20.595], [8.462, 6.153, 16.954], [7.548, 2.533, 18.061], [7.614, 4.754, 18.743], [4.361, 5.344, 16.957], [3.227, 7.156, 13.4], [2.669, 3.513, 18.958], [6.984, 0.231, 17.397], [1.72, 7.912, 21.555], [9.458, 0.001, 18.044], [0.407, 7.414, 13.843], [9.655, 9.801, 12.524], [6.742, 8.39, 12.256], [8.599, 9.583, 15.821], [4.809, 5.146, 20.467], [5.083, 6.719, 11.179], [6.393, 5.934, 16.141], [7.889, 3.318, 15.968], [7.533, 8.261, 17.554], [10.144, 5.345, 15.443], [10.329, 3.473, 17.484]]}, "structure_after_r2SCAN": {"cell_angstrom": [10.5, 10.5, 31.0], "elements": "O O Si O O O O O O Si Si O Si Si Si O O O Si O O O Si O O O Si Si O O Si O O O Si O Si O O Si O O O O O Si O Si O Si Si O O Si Si Si O O O O O Si O O O O Si Si O O O O Hf Hf O Hf O O Hf O Hf O O Hf Hf O Hf O Hf O O O O O O Hf O O O O O Hf O Hf O O Hf Hf O O Hf O O O O O O O O O Hf O O O O Hf O O Hf Hf Hf O O Hf O Hf Hf O O O O O Hf O O O O O Th O O Th O Th Th Th O O Th Th Th Th O Th O O O Th O O O O Th O O O O O O O", "tags": "100001000111110101000100000111101001000111011101100111001001000100101010111212121111222121222211111122111121212122212122121122121111222222221122111111111111111111111111111111111111", "positions_angstrom": [[7.735, 6.941, 10.328], [2.27, 1.735, 8.224], [4.449, 5.534, 6.026], [8.019, 7.15, 5.034], [8.524, 3.012, 6.258], [0.677, 4.489, 10.246], [5.318, 6.712, 5.286], [0.569, 9.319, 8.474], [6.514, 10.289, 7.524], [2.986, 0.775, 9.275], [0.237, 5.75, 13.864], [5.82, 8.646, 9.565], [3.221, 5.493, 13.428], [3.078, 0.796, 12.422], [6.81, 8.898, 8.342], [9.703, 5.332, 12.682], [5.598, 1.404, 5.661], [8.334, 9.128, 8.974], [6.651, 0.181, 5.926], [6.735, 7.722, 7.232], [9.37, 0.597, 7.678], [1.705, 4.995, 13.864], [8.494, 4.187, 7.371], [1.124, 5.967, 8.149], [9.398, 8.479, 6.725], [2.342, 7.92, 7.003], [1.857, 1.486, 6.636], [9.888, 3.518, 10.031], [3.456, 0.923, 10.729], [2.059, 10.07, 12.75], [8.283, 4.521, 12.295], [7.057, 4.287, 8.071], [5.015, 4.381, 9.933], [2.818, 5.676, 5.932], [5.484, 4.293, 8.416], [3.665, 4.689, 12.1], [4.62, 2.615, 6.159], [8.17, 0.663, 5.489], [8.886, 5.684, 6.955], [5.38, 0.54, 14.518], [0.399, 2.708, 14.508], [6.29, 9.709, 14.713], [1.88, 10.378, 6.404], [4.343, 0.595, 15.815], [8.542, 4.144, 10.746], [1.197, 5.958, 9.788], [4.791, 5.529, 7.622], [4.114, 5.46, 10.769], [4.479, 0.465, 13.15], [1.972, 9.331, 7.638], [1.638, 6.504, 6.683], [7.115, 5.485, 12.744], [2.22, 2.089, 12.657], [6.359, 7.627, 10.749], [9.27, 1.555, 6.354], [6.573, 7.714, 5.612], [0.358, 7.112, 10.522], [0.367, 1.914, 6.077], [4.869, 4.063, 5.427], [8.676, 1.235, 14.78], [4.868, 2.918, 7.76], [9.285, 6.987, 6.072], [3.149, 9.836, 8.63], [8.285, 3.089, 13.094], [9.59, 3.572, 8.399], [6.321, 9.27, 5.139], [7.719, 2.511, 14.524], [9.541, 9.507, 7.981], [10.204, 2.1, 10.725], [3.066, 2.214, 5.839], [2.814, 6.027, 10.024], [0.346, 6.641, 5.681], [3.732, 1.904, 17.356], [0.759, 2.682, 18.798], [1.231, 0.982, 19.798], [3.13, 0.671, 24.108], [6.634, 0.822, 22.066], [8.379, 9.762, 23.629], [5.508, 3.997, 21.69], [6.628, 7.357, 25.642], [8.331, 1.45, 21.143], [10.014, 5.933, 18.598], [10.187, 1.19, 22.047], [0.999, 10.108, 17.686], [10.129, 5.918, 24.119], [3.125, 4.544, 25.593], [8.383, 3.254, 25.216], [3.149, 3.316, 15.993], [4.881, 8.505, 25.213], [4.887, 6.973, 18.299], [1.381, 7.034, 23.827], [4.878, 1.789, 23.822], [4.88, 7.036, 23.824], [3.127, 9.794, 25.576], [1.008, 3.611, 20.7], [8.274, 8.208, 21.811], [7.788, 7.178, 20.061], [2.994, 0.458, 21.979], [0.637, 10.069, 15.557], [7.221, 0.949, 19.542], [10.128, 7.356, 25.642], [3.13, 5.917, 24.119], [2.908, 5.978, 22.006], [5.612, 7.114, 20.274], [4.124, 0.337, 18.626], [1.683, 1.466, 17.324], [6.628, 5.921, 24.116], [1.197, 3.818, 15.832], [10.133, 2.104, 25.636], [3.906, 8.275, 20.761], [8.38, 8.508, 25.214], [8.767, 9.77, 20.716], [8.384, 4.513, 23.636], [1.384, 1.788, 23.817], [1.375, 9.76, 23.629], [2.146, 5.747, 16.684], [6.632, 9.8, 25.585], [0.941, 8.661, 19.267], [4.885, 9.761, 23.63], [10.134, 4.546, 25.594], [2.797, 4.636, 20.424], [3.129, 2.101, 25.642], [6.351, 8.447, 21.793], [9.954, 6.784, 21.8], [4.875, 4.51, 23.637], [4.879, 3.253, 25.218], [3.649, 3.05, 21.454], [6.63, 4.547, 25.587], [7.95, 9.609, 18.75], [1.127, 7.026, 17.89], [1.556, 1.792, 21.568], [4.268, 8.053, 15.374], [8.378, 7.037, 23.825], [10.131, 0.669, 24.109], [6.629, 2.107, 25.638], [1.38, 8.504, 25.214], [6.629, 0.671, 24.111], [3.132, 7.354, 25.645], [10.129, 9.798, 25.584], [8.381, 1.788, 23.823], [4.347, 5.268, 14.547], [1.994, 6.298, 19.632], [1.382, 3.253, 25.215], [1.38, 4.509, 23.634], [7.272, 3.267, 21.168], [8.193, 7.54, 14.43], [2.386, 8.703, 17.077], [6.037, 9.026, 19.334], [10.546, 1.347, 12.919], [6.2, 1.935, 14.403], [10.265, 7.796, 16.633], [5.932, 7.161, 13.962], [6.527, 5.765, 21.923], [4.96, 10.328, 20.914], [5.031, 9.081, 17.214], [9.169, 7.792, 11.965], [9.284, 2.658, 19.637], [5.38, 3.035, 17.609], [2.143, 8.612, 14.629], [8.826, 5.072, 20.306], [8.47, 6.092, 16.706], [7.632, 2.42, 17.761], [7.648, 4.676, 18.452], [4.457, 5.162, 16.856], [3.195, 7.081, 13.174], [2.689, 3.513, 18.65], [7.022, 0.206, 17.171], [1.739, 7.838, 21.26], [9.541, -0.009, 17.809], [0.441, 7.324, 13.657], [9.543, 9.727, 12.995], [6.751, 8.419, 12.108], [8.767, 9.536, 15.43], [4.827, 5.077, 20.14], [5.092, 6.696, 11.135], [6.326, 6.136, 15.976], [7.763, 3.571, 15.735], [7.672, 8.238, 17.254], [10.192, 5.288, 15.29], [10.313, 3.428, 17.24]]}, "run_times": ["melt and quench of 2 cells with the learned potential PET-MAD, 64 runs (180 atoms): 2,198 to 5,347 s each on 4 vCPUs (AMD EPYC, Intel Xeon).", "r²SCAN relaxation, 127 runs (180 atoms): 214 to 1,680 s each on 16 vCPUs (AMD EPYC, Intel Xeon).", "HSE06 single point, 4 runs (180 atoms): 546 to 1,137 s each on 16 vCPUs (AMD EPYC, Intel Xeon)."]}